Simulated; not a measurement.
{"formula": "Y3Cu2In3", "space_group": "P-62m", "property": "plasma frequency and Fermi velocity", "method": {"name": "r²SCAN", "program": "The DFT code and BoltzTraP2 26.3.1", "known_error": "In our tests on 28 metals, its plasma frequencies missed the measured ones by 13% in the median and were mostly too high, most of all in the magnets Fe and FeSn, at 1.7 and 2.6 times the measured."}, "notes": ["BoltzTraP2 interpolated the bands from 260 irreducible k-points. The sums over the Fermi surface are at 300 K, without spin–orbit coupling. The plasma frequency is Drude's, unscreened. All electrons are taken to have one mean free path λ, which isn't calculated. Correlations that make electrons heavier are left out."], "structure": {"cell": {"a": 7.477, "c": 3.78}, "sites": [["Y", "3f", 0.4105, 0, 0], ["Cu", "2d", "1/3", "2/3", 0.5], ["In", "3g", 0.7582, 0, 0.5]], "relaxed_in": "r²SCAN", "starting_structure": "a calculated one from the Alexandria database"}, "values": {"plasma_frequency_eV": 4.17, "rms_fermi_velocity_1e5_m_per_s": 5.45, "resistivity_times_mean_free_path_1e-16_ohm_m2": 16.0, "lowest_plasma_frequency_eV": 3.25, "highest_plasma_frequency_eV": 5.57, "resistivity_times_mean_free_path_along_best_axis_1e-16_ohm_m2": 9.1, "resistivity_times_mean_free_path_along_worst_axis_1e-16_ohm_m2": 26.0}, "ground_state": {"method": "r²SCAN", "program": "dft", "energy_above_hull_meV_per_atom": 49, "magnetic_order": "none"}, "notes_on_the_results": {"notes": ["The plasma frequency is 3.25 eV in the ab plane and 5.57 along c, with a root mean square of 4.17. On their own k-mesh, these sums have 0.51 states per eV and atom at the Fermi level.", "The resistivity times λ is 26.0 × 10⁻¹⁶ Ω m² in the ab plane and 9.10 along c, with a harmonic mean of 16.0."]}, "run_times": {"this_property": ["r²SCAN single point with band energies, 2 runs (8 atoms, 297 k-points): 22 s (bands at 56 k-points) and 30 s (bands at 108 k-points) on 4 vCPUs (AMD EPYC).", "r²SCAN single point with band energies, 3 runs (8 atoms, 297 k-points): from 21 s to 22 s (both of those: bands at 320 k-points) on 16 vCPUs (AMD EPYC), summing to 64 s.", "BoltzTraP2, band interpolation and Boltzmann transport, 3 runs (8 atoms): from 6 s (6 bands, 108 irreducible k-points) to 10 s (6 bands, 260 irreducible k-points) on 4 vCPUs (AMD EPYC), summing to 23 s.", "Together these used 22 vCPU-minutes."]}}